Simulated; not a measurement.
{"formula": "TiCoOsAl", "space_group": "F-43m", "property": "Mössbauer parameters", "of": {"nucleus": "189Os"}, "method": {"name": "r²SCAN", "program": "dft", "known_error": "In our tests its isomer shifts missed 5 measured ones by 0.18 mm/s on average, of a range of 5.3."}, "notes": ["The parameters are for atoms at rest. They are calculated with harder PAW data than usual. Velocities are for the γ ray of 36.2 keV.", "The isomer shift is against a source of ¹⁸⁹Ir, from the density at the nucleus by a straight line that is fitted to the measured shifts of 5 sites. So few sites, none of them in an alloy, make the known error itself unsure, and three of them are complex ions, which we calculated in salts of our own choice.", "The values leave out spin–orbit coupling.", "The remaining notes are on the crystal's structure and ground state.", "r²SCAN puts the magnetic metals Cr, Fe and Co too low in energy beside many of their compounds, so one that has been made can seem unstable, most of all where that element is among its competing phases.", "The ground state's two gaps alone don't show whether spin–orbit coupling has inverted the bands.", "In an intermetallic compound, boride, carbide or silicide of a transition metal, the gap in r²SCAN can be too wide as well as too narrow."], "values": {"sites": {"Os": {"isomer_shift_mm_per_s": -0.58, "quadrupole_coupling_mm_per_s": 0}}}, "structure": {"cell": {"a": 5.946}, "sites": [["Ti", "4a", 0, 0, 0], ["Co", "4c", 0.25, 0.25, 0.25], ["Os", "4d", 0.75, 0.75, 0.75], ["Al", "4b", 0.5, 0.5, 0.5]], "relaxed_in": "r²SCAN", "starting_structure": "a calculated one from the Open Quantum Materials Database"}, "ground_state": {"method": "r²SCAN", "program": "dft", "energy_above_hull_meV_per_atom": 19, "magnetic_order": "none"}, "notes_on_the_results": {"notes": ["By Löwdin's projections, Os's d orbitals hold 7.29 electrons. These counts move charge from anions to cations, so they compare only between sites with like neighbours, and to about 0.03 electron."]}, "run_times": {"this_property": ["r²SCAN single point with electric field gradients (4 atoms, 9×9×9 k-mesh, 800 eV cutoff): 11 s on 4 vCPUs (Intel Xeon).", "r²SCAN single point (4 atoms, 9×9×9 k-mesh): 9 s on 4 vCPUs (Intel Xeon).", "Together these used 80 vCPU-seconds."]}}